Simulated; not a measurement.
{"material": "amorphous Ca₂La₂O₅ on GaN", "family": "amorphous insulators on GaN and silicon carbide", "design": {"channel": "GaN", "host": "La", "guest": "Ca", "share": 0.5, "nitrogen": 0}, "what": "one cell of amorphous Ca₂La₂O₅", "formula": "Ca22La22O55", "method": "Quenched from the melt with the learned potential PET-MAD, which also gave the vibrations, and relaxed with its cell in r²SCAN (our DFT code). The gap with vibrations is from one snapshot, so its difference from the gap at rest is noisy. A gap is at Γ. It passes over one filled level for every 20 anions, and up to as many empty ones that are spread over fewer than ten atoms. The optical permittivity is from r²SCAN in VASP.", "check_against_measurements": {"summary": "Barriers for holes were compared with 18 photoemission values from three groups, mostly of simple oxides on GaN. A change of insulator within one group's values was 0.63 eV off, against 1.03 eV for predicting no change, but among the metal oxides alone it was hardly better than predicting no change. Barriers for electrons failed the same check (1.6 eV off, no better than no change), and oxynitrides, the interface's own dipole and the other properties are unchecked.", "properties": {"barrier for holes": {"bar": "missed, with an error in a change of 0.63 eV, where 0.5 was allowed and predicting no change gives 1.03", "least_change_taken_as_resolved": "0.65 eV"}}, "failed": {"barrier for electrons": "an error in a change of 1.63 eV, against a bar of 0.50 and 1.60 for predicting no change"}}, "known_limit": "Against 12 measured cases on GaN and SiC, ten of this method's conduction edges were within about 0.8 eV, as often high as low. MgO's was about 3 eV too low, and that of an oxide of Al and Ti 1.5 eV too high. So a change in the barrier for electrons between insulators was no better than predicting none.", "caveats": ["By our own rule, a cell is partly crystallised if its cations' strongest Bragg peak is over half a perfect crystal's. Glassy ones have 0.15 to 0.4 of it, and some lie between.", "The hybrid's gaps of these glasses can miss those of real films by about 2 eV either way. Silica's is 9.9 eV against a measured 8.9 (Afanas'ev and Stesmans, 2000), and MgO's barriers on GaN are 2.3 eV for holes and 0.1 for electrons, against a measured 1.2 and 2.8 (Supardan and colleagues, 2019)."], "quench_ps": 13.8, "partly_crystallised": false, "density_g_cm3": 4.353, "optical_permittivity_zz": 3.557, "gap_ev": {"r2scan": 3.006, "hse06": 3.958, "dielectric_dependent_pbe0": 4.943, "dielectric_dependent_pbe0_with_vibrations": 4.744}, "cations": {"Ca": {"anions_around": 4.909, "median_bond_angstrom": 2.335}, "La": {"anions_around": 5.591, "median_bond_angstrom": 2.416}}, "largest_force_left_ev_angstrom": 0.026, "structure_from_learned_potential": {"lattice_angstrom": [[12.154, 0.0, 0.0], [0.0, 12.154, 0.0], [0.0, 0.0, 12.154]], "sites_fractional": [["Ca", 0.1984, 0.4197, 0.842], ["Ca", 0.0512, 0.0335, 0.2207], ["Ca", 0.8721, 0.9117, 0.8663], ["La", 0.9923, 0.682, 0.7459], ["La", 0.3378, 0.2855, 0.2785], ["O", 0.2213, 0.4151, 0.1874], ["O", 0.2189, 0.239, 0.8965], ["Ca", 0.5219, 0.5288, 0.3414], ["O", 0.6591, 0.7998, 0.9496], ["O", 0.3163, 0.971, 0.8812], ["O", 0.4811, 0.8674, 0.4876], ["O", 0.5496, 0.0187, 0.0127], ["O", 0.5839, 0.5782, 0.7172], ["Ca", 0.0593, 0.5045, 0.2043], ["O", 0.9316, 0.6071, 0.1008], ["O", 0.4034, 0.7553, 0.0024], ["O", 0.6957, 0.7462, 0.1894], ["O", 0.1625, 0.1755, 0.2795], ["La", 0.5891, 0.9839, 0.6021], ["O", 0.4378, 0.5733, 0.5019], ["La", 0.7537, 0.3238, 0.4156], ["O", 0.9311, 0.9082, 0.2987], ["Ca", 0.1286, 0.0045, 0.889], ["O", 0.0081, 0.3573, 0.0732], ["Ca", 0.9647, 0.5309, 0.4772], ["O", 0.5453, 0.0539, 0.7766], ["La", 0.4788, 0.2358, 0.5293], ["Ca", 0.0364, 0.9977, 0.6183], ["O", 0.1509, 0.8681, 0.2316], ["O", 0.0955, 0.418, 0.5483], ["La", 0.3444, 0.5401, 0.1128], ["O", 0.9502, 0.0548, 0.7854], ["O", 0.7229, 0.4413, 0.2455], ["La", 0.3371, 0.9788, 0.4221], ["O", 0.5833, 0.3835, 0.4565], ["La", 0.9215, 0.1943, 0.9275], ["Ca", 0.7092, 0.9133, 0.088], ["La", 0.0559, 0.8046, 0.4011], ["O", 0.1679, 0.062, 0.7176], ["O", 0.5247, 0.294, 0.9256], ["Ca", 0.1137, 0.2315, 0.7046], ["O", 0.8104, 0.9582, 0.5534], ["O", 0.8396, 0.7777, 0.7518], ["La", 0.2547, 0.71, 0.8924], ["Ca", 0.3186, 0.8, 0.168], ["Ca", 0.8293, 0.1273, 0.6451], ["La", 0.3826, 0.1471, 0.9087], ["O", 0.1777, 0.9112, 0.5187], ["Ca", 0.7085, 0.6658, 0.8279], ["O", 0.3321, 0.3964, 0.7095], ["O", 0.4643, 0.4133, 0.2052], ["Ca", 0.4761, 0.7196, 0.6139], ["O", 0.7819, 0.2383, 0.7813], ["O", 0.864, 0.5539, 0.8063], ["O", 0.0106, 0.3378, 0.8197], ["O", 0.9918, 0.1722, 0.5653], ["O", 0.0559, 0.0927, 0.043], ["La", 0.1637, 0.2463, 0.0812], ["La", 0.7982, 0.0245, 0.3716], ["La", 0.4855, 0.4612, 0.8262], ["O", 0.953, 0.406, 0.3336], ["O", 0.6824, 0.1629, 0.5115], ["O", 0.1907, 0.6648, 0.1001], ["O", 0.8972, 0.1767, 0.3119], ["O", 0.3576, 0.1782, 0.1015], ["Ca", 0.964, 0.4931, 0.9496], ["La", 0.5022, 0.0657, 0.1894], ["Ca", 0.568, 0.6898, 0.0701], ["La", 0.0567, 0.2682, 0.4154], ["O", 0.4186, 0.9193, 0.2588], ["O", 0.6081, 0.8258, 0.6937], ["O", 0.0042, 0.6439, 0.32], ["La", 0.6594, 0.1493, 0.9025], ["O", 0.1095, 0.5789, 0.8575], ["O", 0.6564, 0.9761, 0.2605], ["O", 0.5948, 0.5342, 0.9761], ["O", 0.3475, 0.7683, 0.7389], ["O", 0.8097, 0.4425, 0.5463], ["Ca", 0.5656, 0.802, 0.3255], ["Ca", 0.6409, 0.5331, 0.5531], ["Ca", 0.8638, 0.394, 0.7189], ["La", 0.8039, 0.6226, 0.2647], ["O", 0.7986, 0.034, 0.9777], ["O", 0.9635, 0.7067, 0.5533], ["O", 0.0503, 0.8261, 0.9139], ["O", 0.4442, 0.1462, 0.3632], ["O", 0.7635, 0.2718, 0.0382], ["O", 0.4063, 0.0657, 0.58], ["Ca", 0.7831, 0.7786, 0.5775], ["Ca", 0.2981, 0.9478, 0.6856], ["O", 0.6879, 0.6687, 0.4291], ["Ca", 0.8718, 0.3148, 0.1843], ["La", 0.0357, 0.7639, 0.1038], ["La", 0.2805, 0.4835, 0.5538], ["La", 0.6171, 0.3859, 0.0851], ["O", 0.3201, 0.3261, 0.4619], ["La", 0.5037, 0.8774, 0.8711], ["O", 0.4506, 0.6635, 0.2261], ["O", 0.3334, 0.5233, 0.923]]}, "structure_after_r2scan": {"lattice_angstrom": [[12.241, -0.203, -0.009], [-0.203, 12.224, 0.198], [-0.009, 0.198, 12.288]], "sites_fractional": [["Ca", 0.1838, 0.4166, 0.8367], ["Ca", 0.0656, 0.0282, 0.2282], ["Ca", 0.8726, 0.9219, 0.851], ["La", 0.9872, 0.6907, 0.7486], ["La", 0.3298, 0.272, 0.2829], ["O", 0.2169, 0.409, 0.1892], ["O", 0.2058, 0.2243, 0.8948], ["Ca", 0.5211, 0.5187, 0.3418], ["O", 0.6553, 0.7959, 0.9505], ["O", 0.3079, 0.9683, 0.8865], ["O", 0.5118, 0.8572, 0.4906], ["O", 0.5479, 0.0151, 0.018], ["O", 0.58, 0.5741, 0.7206], ["Ca", 0.0646, 0.51, 0.2022], ["O", 0.9315, 0.5964, 0.0954], ["O", 0.401, 0.7438, 0.0076], ["O", 0.7032, 0.7469, 0.1862], ["O", 0.1491, 0.1826, 0.2779], ["La", 0.6015, 0.9725, 0.6168], ["O", 0.4476, 0.5798, 0.4992], ["La", 0.7586, 0.3392, 0.4179], ["O", 0.9751, 0.9517, 0.3821], ["Ca", 0.1231, 0.0041, 0.8886], ["O", 0.0028, 0.3536, 0.0685], ["Ca", 0.9676, 0.5434, 0.4697], ["O", 0.5422, 0.0496, 0.7816], ["La", 0.4954, 0.2248, 0.5222], ["Ca", 0.0513, 0.0007, 0.5686], ["O", 0.1463, 0.8639, 0.2194], ["O", 0.1137, 0.4426, 0.4913], ["La", 0.3495, 0.5336, 0.112], ["O", 0.9579, 0.0799, 0.7939], ["O", 0.7089, 0.4389, 0.2385], ["La", 0.3669, 0.9613, 0.429], ["O", 0.5892, 0.3895, 0.467], ["La", 0.9149, 0.1951, 0.9376], ["Ca", 0.7081, 0.914, 0.0812], ["La", 0.0823, 0.8, 0.3983], ["O", 0.1567, 0.0401, 0.7068], ["O", 0.5165, 0.29, 0.9191], ["Ca", 0.0934, 0.2046, 0.7228], ["O", 0.799, 0.9695, 0.5648], ["O", 0.8384, 0.7912, 0.7324], ["La", 0.2519, 0.7007, 0.8939], ["Ca", 0.3239, 0.7925, 0.1676], ["Ca", 0.8391, 0.1356, 0.6469], ["La", 0.3744, 0.1429, 0.921], ["O", 0.2024, 0.9044, 0.5114], ["Ca", 0.7013, 0.6886, 0.8104], ["O", 0.3212, 0.4063, 0.716], ["O", 0.4553, 0.4038, 0.2163], ["Ca", 0.4727, 0.7142, 0.6245], ["O", 0.7743, 0.2374, 0.7771], ["O", 0.8544, 0.5651, 0.81], ["O", 0.0002, 0.3419, 0.8164], ["O", 0.9981, 0.1796, 0.558], ["O", 0.0497, 0.0909, 0.0513], ["La", 0.156, 0.2499, 0.0807], ["La", 0.7993, 0.0422, 0.3831], ["La", 0.4707, 0.4612, 0.8315], ["O", 0.9367, 0.4276, 0.3245], ["O", 0.6918, 0.1679, 0.5025], ["O", 0.1887, 0.6575, 0.1033], ["O", 0.8758, 0.2037, 0.3197], ["O", 0.361, 0.1761, 0.1078], ["Ca", 0.9577, 0.4936, 0.9464], ["La", 0.513, 0.061, 0.1934], ["Ca", 0.5698, 0.6843, 0.074], ["La", 0.0475, 0.2831, 0.4043], ["O", 0.4314, 0.9071, 0.2578], ["O", 0.59, 0.8199, 0.7195], ["O", 0.9956, 0.6618, 0.3034], ["La", 0.6529, 0.1522, 0.8975], ["O", 0.1006, 0.5794, 0.8533], ["O", 0.6732, 0.9775, 0.258], ["O", 0.5448, 0.5186, 0.0049], ["O", 0.3435, 0.7666, 0.7441], ["O", 0.8199, 0.4512, 0.5526], ["Ca", 0.5809, 0.7939, 0.326], ["Ca", 0.645, 0.5393, 0.5566], ["Ca", 0.8486, 0.4028, 0.7283], ["La", 0.8062, 0.615, 0.2561], ["O", 0.7938, 0.033, 0.9633], ["O", 0.9821, 0.7138, 0.551], ["O", 0.0379, 0.827, 0.9073], ["O", 0.4513, 0.1385, 0.3592], ["O", 0.7509, 0.2698, 0.0399], ["O", 0.4225, 0.0508, 0.5802], ["Ca", 0.8132, 0.7863, 0.5509], ["Ca", 0.2989, 0.9466, 0.6913], ["O", 0.7116, 0.6688, 0.4277], ["Ca", 0.8594, 0.3295, 0.1787], ["La", 0.0373, 0.7553, 0.0958], ["La", 0.2956, 0.471, 0.5445], ["La", 0.5947, 0.3666, 0.092], ["O", 0.3394, 0.3159, 0.464], ["La", 0.4962, 0.8768, 0.8806], ["O", 0.4544, 0.6573, 0.2279], ["O", 0.3151, 0.5165, 0.9254]]}, "run_times": ["r²SCAN and HSE06 on the channel's crystal in our DFT code (4 atoms): 11 s on 16 vCPUs (Intel Xeon).", "melt, quench and vibrations of the glass with PET-MAD, 6 runs (99 atoms): 1,906 to 2,664 s each on 4 vCPUs (AMD EPYC).", "r²SCAN relaxation of the glass in our DFT code, 6 runs (99 atoms): 201 to 595 s each on 16 vCPUs (AMD EPYC).", "levels of the glass in our DFT code, once with HSE06 and twice with dielectric-dependent PBE0, 6 runs (99 atoms): 333 to 953 s each on 16 vCPUs (AMD EPYC, Intel Xeon).", "melt and quench of the insulator on the channel with PET-MAD, 10 runs (285 atoms): 724 to 1,442 s each on 16 vCPUs (AMD EPYC, Intel Xeon).", "r²SCAN relaxation of the stack in our DFT code, 10 runs (375 atoms): 746 to 1,560 s each on 16 vCPUs (AMD EPYC, Intel Xeon)."]}